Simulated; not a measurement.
{"material": "amorphous SiO₂/largely crystalline HfO₂ with an oxide layer of 75% Ta and 25% Al", "family": "dipole layers between amorphous silica and largely crystalline hafnia", "design": {"dopant": "Al", "codopant": "Ta", "share": 75}, "added_cations_1e14_per_cm2": {"Al": 1.81, "Ta": 5.44}, "method": "Learned potentials made this structure. NEP89 quenched the two films, and PET-MAD relaxed them, and then, with every mass set to 25 u, melted the middle of the stack at 5000 K, held it at 3200 K for 4.5 ps, cooled it to 1400 K in 9 ps and then to 100 K, and relaxed it. r²SCAN at 500 eV (PAW, Γ point, dipole correction) then relaxed it for up to 12 steps, towards 0.12 eV/Å. Atoms tagged 0 stayed where the potentials put them, and those tagged 2 moved as one body. The undoped stacks' and crystalline oxides' values were calculated beforehand in the DFT code, with the same PAW files. A threshold shift is the vacuum step of a blank, which is the same stack with a layer of HfO₂, less this stack's.", "check_against_measurements": "This method missed its check: for six elements, differences between mean shifts were 0.32 V off, where 0.25 was allowed and predicting no change gives 0.44. That supports a large change's direction, and not its size. The other quantities are unchecked. Measured with Al alone, in other stacks: +40 mV for each 10¹⁴/cm² (Suarez-Segovia et al., IEEE Electron Device Letters), and +0.12 V for 0.56 nm of its oxide (Zheng et al., IEEE Transactions on Electron Devices, 2022).", "limits": "There is no silicon channel, gate metal or fixed charge, and the layer was put at the interface by hand. The potentials have no explicit long-range electrostatics. PET-MAD's energies favour large dipoles more than r²SCAN's do, so it probably exaggerates differences between layers. The slab's free faces can set its gap. The melt's height is fixed by an assumed volume for each oxide, which the added thickness mostly repeats.", "note": "This is one small glass. Its step scatters from glass to glass by 0.6 to 1.2 V, depending on the layer, so only the mean of many is a prediction. A state's shares are as the DFT code divides it among the atoms, and another division would give other shares.", "zero_of_the_shifts": "The blank only adds HfO₂ to HfO₂, which should shift nothing, yet its vacuum step lies 0.26 ± 0.05 V from that of the stack with no layer, for an unknown cause. So the zero of these shifts is unsure by about that much, and those from the blank were mostly more negative than the measured ones.", "threshold_shift_of_all_cells_V": {"mean": 0.017, "standard_error": 0.079, "cells": 126, "mean_from_the_stack_with_no_layer": 0.278}, "r2SCAN": {"vacuum_step_hafnia_less_silica_eV": 1.188, "slab_gap_eV": 1.968, "highest_filled_state_shares": {"O": 0.95, "Si": 0.0, "Hf": 0.05, "Ta": 0.0, "Al": 0.0}, "lowest_empty_state_shares": {"O": 0.56, "Si": 0.44, "Hf": 0.0, "Ta": 0.0, "Al": 0.0}, "threshold_shift_V": -2.828, "largest_force_left_eV_per_angstrom": 0.087, "dopants": {"Al": {"effective_coordination_number": 3.95, "oxygen_bond_angstrom": 1.78, "share_of_its_oxygens_on_Si": 0.43, "share_of_its_oxygens_on_Hf": 0.43}, "Ta": {"effective_coordination_number": 4.94, "oxygen_bond_angstrom": 1.935, "share_of_its_oxygens_on_Si": 0.16, "share_of_its_oxygens_on_Hf": 0.68}}, "Si_O_Si_bridges": 44, "oxygens_on_one_Si": 7, "O_O_bonds": 0}, "HSE06_on_that_structure": {"vacuum_step_hafnia_less_silica_eV": 1.179, "slab_gap_eV": 2.922}, "structure_from_the_learned_potentials": {"cell_angstrom": [10.5, 10.5, 29.0], "elements": "O O Si O Si O Si O O O O Si O Si O O Si O O O O O O Si O O O O Si O O O Si Si Si O O Si O O Si O Si O O Si Si O O Si O Si Si O Si Si O O O O O O O O O O O Si O O Si Si O O Hf Hf O O O Hf Hf O O O O Hf Hf O Hf O Hf Hf O O O O O O O Hf Hf O O O O O O O O O Hf Hf O O O Hf Hf O O Hf O Hf O O O O Hf O Hf Hf O Hf Hf O O O O O Hf O Hf O O O O O Ta Al O O Ta Ta Al O Ta O O O O O O Ta O O Ta O O O O O", "tags": "00001100111011010101000000110000100001011011001110101111010001100100101011122122111212212221211121221111211112211212122221222111222112221212122111111111111111111111111111", "positions_angstrom": [[2.664, 7.051, 7.246], [5.564, 3.476, 7.718], [6.219, 0.589, 6.747], [2.446, 10.055, 8.657], [5.54, 2.526, 11.114], [6.994, 10.282, 9.972], [6.163, 3.412, 6.217], [1.375, 8.033, 5.213], [3.149, 8.399, 15.994], [6.612, 6.734, 9.819], [9.953, 7.612, 11.95], [8.824, 4.387, 7.035], [5.042, 6.137, 11.872], [7.508, 0.682, 13.44], [7.292, 1.156, 7.86], [0.6, 5.554, 10.59], [5.41, 6.345, 5.724], [3.995, 7.123, 9.586], [6.736, 7.254, 5.414], [1.093, 3.456, 15.069], [0.376, 8.959, 7.465], [8.032, 5.595, 7.715], [9.531, 3.603, 8.275], [0.558, 3.048, 8.297], [3.46, 4.846, 8.296], [6.916, 9.828, 6.013], [6.186, 1.138, 14.111], [6.836, 2.465, 10.127], [0.179, 8.973, 5.866], [4.008, 6.889, 5.029], [3.392, 2.081, 8.318], [5.607, 4.732, 5.4], [0.844, 4.028, 11.084], [7.649, 8.38, 6.205], [3.836, 6.4, 8.173], [9.908, 4.815, 5.894], [5.872, 1.86, 5.75], [10.384, 0.203, 13.91], [5.21, 6.528, 7.322], [1.111, 8.012, 9.883], [9.426, 1.807, 11.569], [7.77, 8.082, 7.815], [5.267, 7.146, 10.664], [9.228, 6.98, 9.542], [9.162, 8.438, 5.567], [3.307, 0.58, 7.695], [7.841, 6.806, 8.773], [10.369, 0.746, 12.347], [9.988, 3.321, 11.614], [0.934, 4.253, 5.789], [1.932, 4.121, 12.247], [4.21, 3.451, 8.581], [7.597, 1.196, 9.451], [7.128, 9.858, 12.549], [1.445, 8.835, 8.609], [6.1, 10.06, 11.304], [0.987, 2.714, 5.167], [4.489, 3.362, 10.189], [1.383, 4.032, 7.318], [1.86, 5.415, 5.156], [4.829, 0.07, 7.443], [1.222, 3.128, 9.761], [9.135, 1.319, 10.013], [2.594, 0.757, 6.24], [7.766, 3.491, 6.235], [8.038, 1.82, 12.4], [0.278, 0.039, 5.36], [2.464, 6.873, 5.626], [3.6, 1.554, 14.704], [0.528, 1.597, 7.549], [10.431, 7.003, 10.575], [1.073, 1.298, 6.019], [5.748, 4.474, 17.875], [2.324, 0.293, 19.728], [6.415, 4.892, 19.697], [2.406, 8.642, 23.55], [0.935, 8.645, 22.156], [7.278, 2.984, 19.408], [8.906, 8.653, 21.949], [2.408, 1.64, 23.549], [8.176, 8.352, 19.982], [5.735, 3.163, 15.753], [8.513, 8.533, 18.032], [1.26, 10.393, 23.97], [10.133, 0.063, 19.944], [2.407, 5.138, 23.547], [10.324, 3.391, 22.434], [10.15, 3.061, 20.237], [7.66, 5.144, 23.534], [3.705, 6.891, 23.92], [5.07, 6.892, 22.444], [3.754, 1.771, 19.873], [3.704, 10.391, 23.925], [10.244, 10.148, 16.733], [3.872, 4.164, 14.087], [2.475, 7.156, 20.349], [8.907, 1.642, 21.952], [2.691, 5.849, 15.491], [0.938, 5.141, 22.151], [5.068, 10.392, 22.446], [3.178, 5.472, 19.846], [8.19, 6.494, 13.705], [4.684, 10.464, 20.463], [1.761, 8.606, 18.328], [3.652, 8.646, 21.964], [3.112, 3.347, 16.727], [4.572, 8.832, 18.405], [4.865, 3.533, 20.39], [4.859, 1.592, 18.26], [6.182, 8.643, 22.151], [5.071, 3.391, 22.444], [8.492, 1.371, 19.864], [5.031, 6.356, 20.247], [6.184, 1.64, 22.157], [1.169, 5.523, 18.619], [10.325, 6.892, 22.433], [0.848, 10.467, 18.307], [8.957, 6.896, 23.902], [6.514, 10.39, 23.968], [7.659, 8.644, 23.536], [8.91, 5.144, 21.949], [4.42, 4.757, 16.328], [1.26, 3.392, 23.971], [8.955, 10.395, 23.912], [3.656, 1.639, 21.963], [3.584, 6.064, 17.819], [9.609, 6.412, 18.145], [5.741, 5.73, 14.705], [7.662, 1.641, 23.54], [10.322, 10.395, 22.437], [3.704, 3.388, 23.92], [3.29, 8.978, 19.896], [4.623, 9.72, 16.742], [6.184, 5.144, 22.15], [6.515, 3.396, 23.965], [1.262, 6.89, 23.965], [9.922, 7.289, 20.015], [8.955, 3.394, 23.905], [8.31, 9.957, 16.657], [3.656, 5.138, 21.963], [6.484, 2.301, 17.508], [0.938, 1.643, 22.155], [6.516, 6.894, 23.963], [7.465, 10.249, 20.122], [5.607, 3.322, 12.563], [5.983, 8.326, 15.935], [7.136, 6.981, 15.339], [5.058, 2.433, 14.286], [2.731, 0.338, 16.981], [0.924, 1.009, 14.761], [9.818, 7.452, 13.882], [1.92, 4.718, 14.139], [5.172, 5.016, 13.173], [8.781, 0.399, 14.453], [2.176, 7.213, 16.995], [7.969, 6.182, 16.709], [9.514, 4.428, 17.996], [0.227, 9.135, 13.89], [6.373, 0.328, 16.624], [5.181, 0.937, 11.425], [7.624, 6.444, 19.445], [2.224, 1.822, 15.927], [0.57, 6.054, 13.882], [0.322, 7.033, 16.532], [0.584, 3.633, 18.738], [0.891, 2.05, 17.687], [8.333, 1.263, 17.808], [8.584, 8.383, 15.181], [5.259, 8.698, 11.137], [2.368, 3.456, 19.667]]}, "structure_after_r2SCAN": {"cell_angstrom": [10.5, 10.5, 29.0], "elements": "O O Si O Si O Si O O O O Si O Si O O Si O O O O O O Si O O O O Si O O O Si Si Si O O Si O O Si O Si O O Si Si O O Si O Si Si O Si Si O O O O O O O O O O O Si O O Si Si O O Hf Hf O O O Hf Hf O O O O Hf Hf O Hf O Hf Hf O O O O O O O Hf Hf O O O O O O O O O Hf Hf O O O Hf Hf O O Hf O Hf O O O O Hf O Hf Hf O Hf Hf O O O O O Hf O Hf O O O O O Ta Al O O Ta Ta Al O Ta O O O O O O Ta O O Ta O O O O O", "tags": "00001100111011010101000000110000100001011011001110101111010001100100101011122122111212212221211121221111211112211212122221222111222112221212122111111111111111111111111111", "positions_angstrom": [[2.664, 7.051, 7.246], [5.564, 3.476, 7.718], [6.219, 0.589, 6.747], [2.446, 10.055, 8.657], [5.604, 2.531, 11.075], [7.043, 10.275, 9.964], [6.163, 3.412, 6.217], [1.375, 8.033, 5.213], [3.179, 8.395, 15.872], [6.603, 6.728, 9.789], [9.967, 7.554, 12.067], [8.824, 4.387, 7.035], [5.069, 6.139, 11.851], [7.56, 0.666, 13.38], [7.292, 1.156, 7.86], [0.623, 5.536, 10.586], [5.41, 6.345, 5.724], [3.995, 7.115, 9.582], [6.736, 7.254, 5.414], [1.134, 3.48, 15.018], [0.376, 8.959, 7.465], [8.032, 5.595, 7.715], [9.531, 3.603, 8.275], [0.558, 3.048, 8.297], [3.46, 4.846, 8.296], [6.916, 9.828, 6.013], [6.256, 1.176, 14.038], [6.881, 2.473, 10.067], [0.179, 8.973, 5.866], [4.008, 6.889, 5.029], [3.392, 2.081, 8.318], [5.607, 4.732, 5.4], [0.889, 4.007, 11.069], [7.649, 8.38, 6.205], [3.836, 6.4, 8.173], [9.908, 4.815, 5.894], [5.872, 1.86, 5.75], [10.448, 0.164, 13.834], [5.21, 6.528, 7.322], [1.04, 8.054, 9.938], [9.495, 1.751, 11.507], [7.77, 8.082, 7.815], [5.273, 7.153, 10.649], [9.227, 6.96, 9.598], [9.162, 8.438, 5.567], [3.307, 0.58, 7.695], [7.865, 6.808, 8.791], [10.414, 0.646, 12.238], [10.04, 3.27, 11.582], [0.934, 4.253, 5.789], [2.049, 3.983, 12.153], [4.21, 3.451, 8.581], [7.64, 1.186, 9.44], [7.122, 9.828, 12.534], [1.357, 8.911, 8.695], [6.121, 10.058, 11.282], [0.987, 2.714, 5.167], [4.527, 3.358, 10.17], [1.383, 4.032, 7.318], [1.86, 5.415, 5.156], [4.829, 0.07, 7.443], [1.251, 3.114, 9.731], [9.198, 1.306, 9.931], [2.594, 0.757, 6.24], [7.766, 3.491, 6.235], [8.082, 1.748, 12.28], [0.278, 0.039, 5.36], [2.464, 6.873, 5.626], [3.695, 1.477, 14.708], [0.528, 1.597, 7.549], [10.408, 6.977, 10.689], [1.073, 1.298, 6.019], [5.768, 4.447, 17.834], [2.291, 0.264, 19.57], [6.488, 4.887, 19.632], [2.394, 8.589, 23.42], [0.924, 8.592, 22.026], [7.261, 2.931, 19.361], [8.894, 8.6, 21.819], [2.396, 1.588, 23.419], [8.239, 8.388, 19.86], [5.812, 3.159, 15.707], [8.694, 8.53, 17.914], [1.248, 10.341, 23.84], [10.089, -0.057, 19.818], [2.395, 5.086, 23.417], [10.312, 3.339, 22.304], [10.192, 2.991, 20.096], [7.648, 5.091, 23.404], [3.693, 6.838, 23.79], [5.058, 6.84, 22.314], [3.748, 1.729, 19.746], [3.692, 10.339, 23.795], [10.279, 10.241, 16.532], [4.004, 4.076, 14.008], [2.472, 7.091, 20.172], [8.895, 1.59, 21.822], [2.808, 5.823, 15.35], [0.927, 5.088, 22.021], [5.056, 10.34, 22.317], [3.236, 5.434, 19.712], [8.436, 6.36, 13.881], [4.638, 10.424, 20.324], [1.658, 8.523, 18.143], [3.64, 8.594, 21.834], [3.177, 3.335, 16.612], [4.508, 8.83, 18.265], [4.848, 3.482, 20.247], [4.826, 1.494, 18.095], [6.17, 8.591, 22.021], [5.059, 3.339, 22.314], [8.501, 1.34, 19.76], [5.05, 6.299, 20.124], [6.172, 1.588, 22.027], [1.146, 5.54, 18.255], [10.313, 6.84, 22.303], [0.829, 10.405, 18.167], [8.945, 6.843, 23.772], [6.502, 10.338, 23.839], [7.647, 8.591, 23.406], [8.898, 5.092, 21.819], [4.497, 4.749, 16.261], [1.248, 3.34, 23.841], [8.943, 10.343, 23.782], [3.644, 1.587, 21.833], [3.621, 6.084, 17.683], [9.644, 6.425, 18.056], [5.812, 5.734, 14.63], [7.65, 1.589, 23.41], [10.31, 10.343, 22.307], [3.692, 3.335, 23.79], [3.253, 8.941, 19.773], [4.635, 9.777, 16.643], [6.172, 5.091, 22.02], [6.503, 3.343, 23.835], [1.25, 6.837, 23.835], [9.964, 7.205, 19.91], [8.943, 3.341, 23.775], [8.361, 9.976, 16.566], [3.644, 5.086, 21.834], [6.495, 2.27, 17.458], [0.926, 1.591, 22.025], [6.504, 6.842, 23.834], [7.427, 10.232, 19.941], [5.747, 3.344, 12.484], [5.965, 8.334, 15.853], [7.182, 7.007, 15.311], [5.1, 2.428, 14.269], [2.665, 0.296, 16.881], [1.009, 1.062, 14.563], [10.022, 7.369, 14.114], [2.028, 4.655, 14.029], [5.274, 4.992, 13.123], [8.849, 0.406, 14.359], [2.215, 7.176, 16.806], [7.947, 6.222, 16.716], [9.423, 4.449, 18.024], [0.308, 9.107, 13.898], [6.43, 0.313, 16.534], [5.218, 0.946, 11.364], [7.614, 6.51, 19.364], [2.242, 1.817, 15.846], [0.798, 5.996, 13.629], [0.327, 7.035, 16.073], [0.567, 3.627, 18.585], [0.874, 2.056, 17.545], [8.374, 1.296, 17.708], [8.565, 8.434, 15.124], [5.266, 8.71, 11.086], [2.344, 3.481, 19.495]]}, "run_times": ["melt and quench of 2 cells with the learned potential PET-MAD, 64 runs (170 atoms): 2,696 to 5,265 s each on 4 vCPUs (AMD EPYC, Intel Xeon).", "r²SCAN relaxation, 128 runs (170 atoms): 122 to 1,030 s each on 16 vCPUs (AMD EPYC, Intel Xeon).", "HSE06 single point, 4 runs (170 atoms): 577 to 1,175 s each on 16 vCPUs (Intel Xeon)."]}